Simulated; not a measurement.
{"formula": "SmMoO4Br", "space_group": "P-1", "property": "orbital make-up of the electronic states", "method": {"name": "r²SCAN, with Löwdin's projections of the states", "program": "our DFT code", "known_error": "In our tests on 61 crystals, our DFT code and VASP agreed within 0.05 eV on a centre and 1 point on a share nine times in ten, but another choice of orbitals often changes a share by 10 to 60% of itself, and typically moves a centre by 0.1 eV, or by 0.3 for an early metal's d and 0.7 for a metal's p."}, "notes": ["Our DFT code projects the states on free atoms' orbitals, made orthogonal by Löwdin's method, and our own script averages over energy, so counts and shares are approximate.", "A shell's centre is the mean energy of the middle 80% of its filled states, over all its element's atoms, and its marks are the means around their 10% and 90% points. Its count includes its share of the bonds, so a formally empty shell has one too.", "What a shell has below the lowest energy that is counted, as in the 2s bands of N, O and F, is left out, so its count can be short.", "Energies are from the valence-band top, and states are counted down to −12 eV. A shell may have gaps between its marks, so its centre is a mean and needn't be a level. Weight in a distant band can pull a mark far out, and the centre too.", "The shares of the highest filled and the lowest empty state are means over any states that are degenerate with them. Those within 0.3 eV can differ, since a flatter band nearby can outweigh that state.", "The rest of the states lies in shells that aren't named, such as most elements' outer s, or in no orbital, as between the atoms. Most metals' empty p shells aren't projected on, so their neighbours' counts and shares take in part of that weight.", "The d shell of Sm is wide enough to take in part of the neighbours' states, so its weight in the filled states can be too high.", "These states are calculated without spin–orbit coupling, which would split Br 4p.", "The remaining notes are on the crystal's structure and ground state.", "Sm is calculated as trivalent, with its 4f electrons held in the core, so their moment and levels are left out. Its PAW file is pslibrary's, regenerated with an added f projector that was set by agreement with VASP.", "Sm's empty 4f level may really lie below the conduction band, and narrow the gap.", "The gap in r²SCAN is usually too narrow, unless a real 4f level lies inside it."], "structure": {"cell": {"a": 6.916, "b": 7.337, "c": 11.203, "alpha": 106.56, "beta": 107.13, "gamma": 92.11}, "sites": [["Sm", "2i", 0.1025, 0.3569, 0.2319], ["Sm", "2i", 0.1409, 0.1241, 0.7312], ["Mo", "2i", 0.2353, 0.8176, 0.1341], ["Mo", "2i", 0.2745, 0.5878, 0.6313], ["O", "2i", 0.1105, 0.0229, 0.1816], ["O", "2i", 0.1246, 0.6598, 0.1999], ["O", "2i", 0.1627, 0.794, 0.6991], ["O", "2i", 0.1751, 0.7312, 0.9634], ["O", "2i", 0.1791, 0.5055, 0.4593], ["O", "2i", 0.1923, 0.4253, 0.7032], ["O", "2i", 0.4605, 0.3691, 0.322], ["O", "2i", 0.4994, 0.8663, 0.2068], ["Br", "2i", 0.2444, 0.0252, 0.4839], ["Br", "2i", 0.3041, 0.2846, 0.0194]], "relaxed_in": "r²SCAN", "starting_structure": "a calculated one from the Materials Project"}, "values": {"filled_shells": {"Sm 5d": {"electrons_per_atom": 1.2, "centre_eV": -3.78, "lower_mark_eV": -5.8, "upper_mark_eV": -1.4}, "Mo 4d": {"electrons_per_atom": 3.4, "centre_eV": -5.35, "lower_mark_eV": -6.0, "upper_mark_eV": -4.4}, "O 2p": {"electrons_per_atom": 4.7, "centre_eV": -3.68, "lower_mark_eV": -5.7, "upper_mark_eV": -2.1}, "Br 4p": {"electrons_per_atom": 5.5, "centre_eV": -1.27, "lower_mark_eV": -2.7, "upper_mark_eV": -0.7}}, "shares_within_0.3_eV_of_the_valence_band_top_percent": {"Br 4p": 92, "Sm 5d": 5, "O 2p": 2, "the rest": 2}, "shares_within_0.3_eV_of_the_conduction_band_bottom_percent": {"Mo 4d": 52, "O 2p": 25, "Sm 5d": 18, "Br 4p": 1, "the rest": 4}, "shares_of_the_highest_filled_state_percent": {"Br 4p": 92, "Sm 5d": 5, "O 2p": 2, "the rest": 1}, "shares_of_the_lowest_empty_state_percent": {"Mo 4d": 51, "Sm 5d": 24, "O 2p": 20, "Br 4p": 2, "the rest": 3}}, "ground_state": {"method": "r²SCAN", "program": "our DFT code", "energy_above_hull_meV_per_atom": 0, "magnetic_order_without_4f_moments": "none"}, "run_times": {"this_property": ["Our DFT code, r²SCAN single point with density of states (28 atoms, 48 k-points, 432-point k-mesh for the density of states): 1.7 min on 16 vCPUs (AMD EPYC)."]}}